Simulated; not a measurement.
{"formula": "YNiIrSi2", "space_group": "I-4m2", "property": "electric field gradients and quadrupole couplings", "method": {"name": "r²SCAN", "program": "our DFT code", "known_error": "These runs use our DFT code's usual PAW data, as the ground state did."}, "notes": ["The gradients are for atoms at rest. Vzz is the tensor's principal value of largest size. A coupling is the size of eQVzz/h, for the isotope's tabulated quadrupole moment Q (Stone, IAEA, INDC(NDS)-0833, 2021).", "Spin–orbit coupling is left out, which can move the gradients at and beside Ir. In our tests it moved some heavy elements' by next to nothing, and Bi's in Bi₂Se₃ by over half.", "The gradients are those of the magnetic state, whose order, uneven filling of the orbitals or slight distortion can give a site a gradient or an asymmetry that the structure's symmetry forbids. Where it makes a site's atoms differ, the largest is given. An NQR line leaves out the hyperfine field of that order, which would split it."], "caution": "Some of these results are doubtful; see the notes after them.", "values": {"sites": {"Y": {"Vzz_1e21_V_per_m2": -1.85, "asymmetry": 0.0}, "Ni": {"Vzz_1e21_V_per_m2": -2.31, "asymmetry": 0.0, "isotope": "61Ni", "quadrupole_coupling_size_MHz": 9.04, "highest_NQR_line_MHz": 4.52}, "Ir": {"Vzz_1e21_V_per_m2": -11.0, "asymmetry": 0.0, "Vzz_axis": "along c", "isotope": "191Ir", "quadrupole_coupling_size_MHz": 217, "highest_NQR_line_MHz": 109}, "Si": {"Vzz_1e21_V_per_m2": -1.72, "asymmetry": 0.31}}}, "structure": {"cell": {"a": 3.975, "c": 9.921}, "sites": [["Y", "2a", 0, 0, 0], ["Ni", "2c", 0, 0.5, 0.25], ["Ir", "2d", 0, 0.5, 0.75], ["Si", "4e", 0, 0, 0.3782]], "relaxed_in": "r²SCAN", "starting_structure": "a calculated one from the Open Quantum Materials Database"}, "ground_state": {"method": "r²SCAN", "program": "our DFT code", "energy_above_hull_meV_per_atom": 35, "magnetic_order": "antiferromagnetic"}, "notes_on_the_results": {"notes": ["By Löwdin's projections in our DFT code, Ir's d orbitals hold 8.15 electrons, and dxy + dx²−y² − (dxz + dyz)/2 − dz² is −0.08, with z along the axis of Vzz. These counts move charge from anions to cations, so they compare only between sites with like neighbours, and to about 0.03 electron. A positive imbalance makes Vzz more positive, but uneven p orbitals, which aren't counted, often outweigh it.", "The gradient at Ir is less sure than the known error says.", "The gradient at Ni is less sure than the known error says. In our repeats of gradients over 0.3 × 10²¹ V/m² that passed our other checks, our DFT code's and VASP's sizes differed by over a quarter at 17 of 48 sites of Ni, against 4% of the sites of most other elements.", "At Y, Ni and Si, a coarser mesh of k-points may change the gradient by up to a quarter, or by 0.04 × 10²¹ V/m² where it is small.", "The remaining notes are on the crystal's structure and ground state.", "DFT often gives a metal weak moments that the real one lacks, so this one's may not be real."]}, "run_times": {"this_property": ["Our DFT code, r²SCAN single point with electric field gradients (10 atoms, 2,560 k-points, spin-polarised): 94 s on 16 vCPUs (Intel Xeon).", "Our DFT code, r²SCAN single point with electric field gradients on a coarser k-mesh as a check (10 atoms, 1,152 k-points, spin-polarised): 2.5 min on 4 vCPUs (Intel Xeon).", "Our DFT code, r²SCAN single point (10 atoms, 600 k-points, spin-polarised): 37 s on 16 vCPUs (AMD EPYC).", "Together these used 45 vCPU-minutes."]}}